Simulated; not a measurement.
{"formula": "SmCo2Al8", "space_group": "Pbam", "property": "Bader charges", "method": {"name": "r²SCAN, with Bader's analysis of the density", "program": "our DFT code", "known_error": "In our tests on ten compounds of lanthanides with 4f in the core, our DFT code's charge on the lanthanide was 0.03 to 0.08 e higher than VASP's, and no other element's differed by more."}, "notes": ["Sites are numbered by element in the order of the structure's list, and are given only where an element's atoms differ by 0.05 e or more.", "A Bader charge is not an oxidation state: in a salt it's usually smaller, and in an alloy it also counts how the atoms share the space.", "Our own script averages the atoms' charges, and gives any maximum of the density on a bond between two like atoms of a non-metal or metalloid to those atoms.", "Electrons between the atoms, as in an electride, count as an atom's unless the density has a maximum there.", "The remaining notes are on the crystal's structure and ground state.", "Sm is calculated as trivalent, with its 4f electrons held in the core, so their moment and levels are left out. Its PAW file is pslibrary's, regenerated with an added f projector that was set by agreement with VASP."], "values": {"mean_charges_e": {"Sm": 1.28, "Co": -4.5, "Al": 0.97}, "charges_of_unlike_sites_e": {"Co1": -4.18, "Co2": -4.83, "Al1": 1.28, "Al2": 1.7, "Al3": 1.29, "Al4": 1.45, "Al5": 0.54, "Al6": 0.73, "Al7": 0.63, "Al8": 0.83, "Al9": 0.77}, "mean_basin_volumes_Å3": {"Sm": 19.3, "Co": 30.7, "Al": 11.7}}, "structure": {"cell": {"a": 12.363, "b": 14.268, "c": 3.962}, "sites": [["Sm", "4g", 0.1591, 0.1814, 0], ["Co", "4g", 0.0345, 0.5945, 0], ["Co", "4g", 0.1518, 0.9038, 0], ["Al", "2a", 0, 0, 0], ["Al", "2d", 0, 0.5, 0.5], ["Al", "4g", 0.0965, 0.7472, 0], ["Al", "4g", 0.1594, 0.4559, 0], ["Al", "4h", 0.0263, 0.8682, 0.5], ["Al", "4h", 0.0466, 0.3207, 0.5], ["Al", "4h", 0.1593, 0.6208, 0.5], ["Al", "4h", 0.1686, 0.0081, 0.5], ["Al", "4h", 0.236, 0.8276, 0.5]], "relaxed_in": "r²SCAN", "starting_structure": "a calculated one from the Materials Project"}, "ground_state": {"method": "r²SCAN", "program": "our DFT code", "energy_above_hull_meV_per_atom": 0, "magnetic_order_without_4f_moments": "none"}, "run_times": {"this_property": ["Our DFT code, r²SCAN single point with Bader charges (44 atoms, 132 k-points): 2.0 min on 16 vCPUs (AMD EPYC)."]}}